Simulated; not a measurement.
{"formula": "CeGdCu2O2S2", "space_group": "P4mm", "property": "band gap", "method": {"name": "HSE06, without phonons or spin–orbit coupling", "program": "dft", "known_error": "We have no test on such magnets, and in our tests on 44 magnetic insulators of 3d metals HSE06 missed the measured gap by 0.7 eV on average."}, "notes": ["The least direct gap is taken within one spin.", "HSE06 with spin–orbit coupling isn't set up here for magnets.", "Spin–orbit coupling, which is left out, splits a partly filled f shell, and may change this gap markedly.", "The remaining notes are on the crystal's structure and ground state.", "r²SCAN leaves the 4f electron of trivalent Ce at the Fermi level, which can make an insulator a metal. A partly filled 4f shell has several states in r²SCAN, and a calculation can end in one that is up to 0.1 eV per atom above the lowest. r²SCAN binds monovalent Cu in oxides too weakly against divalent Cu and the metal, by about 0.1 eV for each Cu atom in our test against measurement. So it makes Cu₂O unstable against CuO and Cu, though the real one is stable.", "r²SCAN can choose the wrong magnetic order, or give one to a crystal that really has none."], "caution": "The crystal's structure or ground state is in some doubt; see the notes after the results.", "structure": {"cell": {"a": 3.891, "c": 8.428}, "sites": [["Ce", "1a", 0, 0, 0], ["Gd", "1b", 0.5, 0.5, 0.2888], ["Cu", "2c", 0.5, 0, 0.6422], ["O", "2c", 0.5, 0, 0.1516], ["S", "1a", 0, 0, 0.4775], ["S", "1b", 0.5, 0.5, 0.8097]], "relaxed_in": "r²SCAN", "starting_structure": "a calculated one from the Open Quantum Materials Database"}, "values": {"band_gap_eV": 2.51, "gap_type": "between opposite spins", "valence_top_at": "Z", "conduction_bottom_at": "Γ", "least_direct_gap_eV": 2.7, "least_direct_gap_at": "Γ", "band_gap_with_spin_orbit_eV": null}, "ground_state": {"method": "r²SCAN", "program": "dft", "energy_above_hull_meV_per_atom": 36, "band_gap_eV": 0.27, "magnetic_order": "ferrimagnetic", "kind_of_order_is_decided_in_this_method": false}, "notes_on_the_results": {"notes": ["The valence top is in the minority spin, and the conduction bottom in the other.", "The remaining notes are on the crystal's structure and ground state.", "The magnetic order is undecided, since the lowest states are too close to rank with confidence.", "The gap depends on the order: in r²SCAN and on the same k-points, another state, with opposed spins and no net moment, has a gap that is 0.17 eV wider.", "A distortion to a lower symmetry shifts atoms by up to 0.02 Å, which is averaged out in the structure that is given."]}, "run_times": {"this_property": ["HSE06 single point with band energies, with its SCF unconverged, 2 runs (8 atoms, 60 k-points, bands at 8 k-points, spin-polarised): 41 to 93 s each on 16 vCPUs (Intel Xeon).", "PBEsol+U single point, 3 runs (8 atoms, 18 k-points, spin-polarised): 26 to 78 s each on 4 vCPUs (Intel Xeon), summing to 2.5 min.", "PBEsol+U search for the lowest filling of the orbitals (8 atoms, 18 k-points, spin-polarised, light settings): 98 s on 4 vCPUs (Intel Xeon).", "HSE06 single point with band energies (8 atoms, 60 k-points, bands at 8 k-points, spin-polarised): 4.1 min on 16 vCPUs (Intel Xeon).", "Together these used 2.0 vCPU-hours."]}}